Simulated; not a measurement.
{"formula": "Ce15B8N25", "space_group": "R-3c", "property": "relaxed structure and ground state", "method": {"name": "LDA", "program": "dft", "in_general": "The crystal is relaxed with density functional theory in a plane-wave PAW code, using LDA, the local density approximation, with spin. DFT starts from a learned potential's guess (PET-MAD or PET-OMat) where that lies near the starting structure, and from the starting structure too where the guess goes far. A few collinear magnetic orders are tried wherever a moment survives, and the relaxation keeps the starting symmetry unless such an order lowers it. All this is at 0 K, for perfectly ordered crystals, without zero-point energy, spin–orbit coupling, a Hubbard U or long-range dispersion forces.", "caveats": ["Its PAW files were made for PBE, and in tests two programs' LDA formation energies typically differed by 0.01 eV per atom, and by 0.02 in oxides."]}, "notes": ["Ce's 4f electrons are in the valence. Functionals often place such levels poorly, and we haven't tested LDA on them."], "structure": {"cell": {"a": 13.855, "c": 20.519}, "sites": [["Ce", "18e", 0.1489, 0, 0.25], ["Ce", "36f", 0.0016, 0.2632, 0.8385], ["Ce", "36f", 0.018, 0.1598, 0.0709], ["B", "12c", 0, 0, 0.1642], ["B", "36f", 0.0264, 0.4652, 0.6264], ["N", "6b", 0, 0, 0], ["N", "36f", -0.0014, 0.2034, 0.9561], ["N", "36f", 0.0064, 0.4796, 0.4228], ["N", "36f", 0.02, 0.1123, 0.8354], ["N", "36f", 0.0488, 0.4601, 0.8198]], "relaxed_in": "LDA", "starting_structure": "a measured one from the Crystallography Open Database", "before_relaxation": {"space_group": "R-3c", "cell": {"a": 14.5, "c": 21.155}, "sites": [["Ce", "18e", 0.1494, 0, 0.25], ["Ce", "36f", 0.0018, 0.2597, 0.8373], ["Ce", "36f", 0.0161, 0.158, 0.0719], ["B", "12c", 0, 0, 0.165], ["B", "36f", 0.029, 0.469, 0.626], ["N", "6b", 0, 0, 0], ["N", "36f", 0.003, 0.207, 0.957], ["N", "36f", 0.0077, 0.4833, 0.4203], ["N", "36f", 0.0147, 0.1063, 0.8333], ["N", "36f", 0.044, 0.453, 0.821]]}}, "values": {"volume_Å3_per_atom": 11.85, "density_g_per_cm3": 7.41, "formation_energy_eV_per_atom": -1.657, "band_gap_eV": 0.0, "magnetic_order": "none"}, "measured": ["The calculation began from the structure of COD 1511691 (Gaude et al., Journal of Solid State Chemistry, 1985, doi:10.1016/0022-4596(85)90311-1)."], "notes_on_the_results": {"notes": ["Relaxed Ce₁₅B₈N₂₅: space group R-3c, 96 atoms in the primitive cell, 11.85 Å³ per atom, 7.41 g/cm³", "Neighbours: Ce1 has 8 N at 2.37 to 2.71 Å, 4 B (2 at 2.70 and 2 at 2.71 Å) and 10 Ce at 3.53 to 3.68 Å. Ce2 has 8 N at 2.23 to 2.75 Å, 5 B (3 at 2.74 to 2.92 and 2 at 3.64 to 3.84 Å) and 9 Ce at 3.49 to 3.84 Å. Ce3 has 9 N at 2.26 to 2.92 Å, 5 B (3 at 2.81 to 2.89 and 2 at 3.69 to 3.80 Å) and 9 Ce at 3.49 to 3.84 Å. B1 has 3 N at 1.44 Å. B2 has 3 N (1 at 1.44, 1 at 1.46 and 1 at 1.47 Å) and 4 Ce at 2.70 to 2.81 Å. N1 has 6 Ce at 2.55 Å. N2, N3, N4 and N5 have 1 B at 1.44 to 1.47 Å and 5 Ce at 2.23 to 2.92 Å.", "Formation energy: −1.657 eV per atom, from fcc Ce (space group Fm-3m), α-rhombohedral B (space group R-3m) and N₂ molecules.", "Magnetism: no moments. No lower state came from starting with parallel spins.", "Band gap (LDA): none, so it is a metal. The density of states at the Fermi level, averaged over about 0.1 eV, is 0.81 per eV per atom."]}, "run_times": {"this_calculation": ["The learned potential PET-MAD, first guess at the structure, which DFT may not use (96 atoms): 20 s on 4 vCPUs (AMD EPYC).", "LDA single point, 4 runs (96 atoms): from 44 s (32 k-points, light settings) to 11 min (3×3×3 k-mesh, spin-polarised) on 16 vCPUs, summing to 20 min.", "LDA relaxation (96 atoms, 50 k-points, 7 steps): 11 min on 16 vCPUs (Intel Xeon).", "LDA single point with band energies (96 atoms, 50 k-points, bands at 43 k-points): 4.9 min on 16 vCPUs (AMD EPYC).", "Together these used 9.7 vCPU-hours."]}}